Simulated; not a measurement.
{"title": "CH₃(g) + H* → CH₄(g), at a surface Si atom on H-covered 4H-SiC(0001)", "sort": "abstraction by a radical", "process": "epitaxy on 4H-SiC from the vapour, or its doping, pretreatment or contamination", "equation": "CH₃(g) + H* → CH₄(g)", "surface": "H-covered 4H-SiC(0001): the face that ends in Si. Each dangling bond bears H. The site is a surface Si atom. In the equation, * marks a group on the surface.", "molecules": ["the methyl radical"], "series": [{"series": "abstraction by a radical, as the reaction changes (crystal: 4H-SiC; face: (0001); cover of the other sites: H; at a surface Si atom)", "what_changes": "the reaction", "here": "CH₃(g) + H* → CH₄(g)"}, {"series": "abstraction by a radical, as the crystal changes (reaction: CH₃(g) + H* → CH₄(g); face: (0001); cover of the other sites: H)", "what_changes": "the crystal", "here": "4H-SiC, at a surface Si atom"}, {"series": "abstraction by a radical, as the face changes (reaction: CH₃(g) + H* → CH₄(g); crystal: 4H-SiC; cover of the other sites: H)", "what_changes": "the face", "here": "(0001), at a surface Si atom"}], "method": {"slab": "The slab has 8 atomic layers, and was built at the bulk's r²SCAN+rVV10 lattice constants. Its lowest two layers are held, as is the underside's ending of H. The top's reconstruction and cover were chosen, and weren't tested against others. For this record DFT relaxed all but the 36 held atoms of the slab's 120 (Si₄₈C₄₈H₂₄), in a periodic cell of 10.65 by 10.65 Å at 120° (0.98 nm²) that is 27.5 Å high.", "dft": "Plane-wave PAW DFT in our DFT code, with a cutoff of 510 eV (around which the plane waves fade out), a 2×2 mesh of k-points shifted from Γ by 0.5 and 0.5 of a step, Gaussian smearing of 0.02 eV and a dipole correction. Each gas is one molecule in a box, at the same cutoff. Structures were converged on r²SCAN+rVV10's own forces, to 0.03 eV/Å unless a doubt says otherwise, by our optimiser, in which a learned potential only chooses the next point. Each energy is then a single point with a search for lower electronic states, magnetic ones included. The values in HSE06-D3(BJ), rev-vdW-DF2, RPBE and ωB97M-V are such single points on r²SCAN+rVV10's structures, and not those methods' own minima or saddles. RPBE has no dispersion term, so can put a state that dispersion binds, as it does a large adsorbed molecule, far too high.", "search": "Paths were searched with the potential PET-MAD (PET-MAD-S 1.6, learned from r²SCAN without spin), with D3(BJ) added. From 1 choice of reacting atoms it relaxed 80 poses with the bonds half made, tried to climb from 5 of them to saddles, and drove the bonds from 10 other starts, and found 10 paths, repeats included. One of the lowest paths was then tried in DFT. Each saddle has a negative curvature in DFT, and was followed down on both sides. A lower path, or another reaction altogether, may exist. Any barrier between the gas and the path's start wasn't searched for in DFT.", "clusters": "A value “on a cluster” is the slab's in ωB97M-V, plus the named method's less ωB97M-V's on C4H13Si, which is cut from each structure around the reacting atoms, with H on its 9 cut bonds. A gas is its own cluster. Those runs are our DFT code's, all-electron and scalar-relativistic, with the functionals in x2c-TZVPPall with added diffuse functions, and with no counterpoise correction. CCSD(T) is on restricted Hartree–Fock orbitals, with a frozen core and frozen natural orbitals, in x2c-TZVPPall, and MP2 adds the step to x2c-QZVPPall with diffuse functions, without extrapolating. Whatever the cluster leaves out, such as most of a molecule's binding by dispersion, stays the hybrid's. As a test of the cut, the change from r²SCAN+rVV10 to ωB97M-V in the barrier differs by 0.01 eV between cluster and slab, or 7% of that value.", "zero_point_terms": "They are harmonic, from the vibrations of 9 atoms at and around the reacting bonds, with all the others held. Each is for r²SCAN+rVV10's own states, and needn't suit a method whose value is between others."}, "known_errors": ["This sort of step missed our check against measurements. Against 3 measured activation energies for an H atom to take hydrogen from silicon or diamond, with zero-point terms added and the lowest of our mechanisms for each, r²SCAN+rVV10 was off by 0.15 eV on average (131% of their mean size), and too low in each. Most of that error is diamond's, as silicon has almost no barrier.", "In 94 random steps of this kind, a second search with two to four times the tries found a path more than 0.1 eV lower, or one with no barrier, in 6, where barriers averaged 1.0 eV. Six slower ones hadn't ended, and neither search can find a mechanism that wasn't among its routes.", "On our structures, mostly of non-metals, VASP's single points repeated 133 of r²SCAN+rVV10's barriers to 0.008 eV on average (1% of their mean size), and 159 reaction energies to 0.012 eV (1%). A finer k-mesh moved such values by under 0.01 eV on average (under 1%), and by 0.17 eV at most.", "Energies are electronic ones, extrapolated to no smearing, with no zero-point, thermal or entropy terms and no spin–orbit coupling. They hold for this slab and coverage, and the slab's size wasn't varied for this case."], "reacting_bonds": {"site_and_mechanism": "the radical bonds to the H atom", "bonds_to_form": ["C121–H119"], "bonds_to_break": ["Si5–H119"]}, "outcome": "One saddle was found on the path.", "values": [{"quantity": "barrier", "definition": "The energy of the saddle less that of the path's start.", "eV": {"r²SCAN+rVV10": 0.14, "CCSD(T) on a cluster": 0.3, "HSE06-D3(BJ)": 0.12, "rev-vdW-DF2": 0.04, "RPBE": 0.18, "ωB97M-V": 0.28}, "agreement": "The slab's 4 methods with dispersion span 0.24 eV, or 171% of r²SCAN+rVV10's value.", "zero_point_term_to_add_eV": {"r²SCAN+rVV10": -0.01}}, {"quantity": "saddle's energy from the gas", "definition": "The energy of the saddle less that of the reactants apart. It's negative where the saddle lies below the gas's level.", "eV": {"r²SCAN+rVV10": 0.06, "CCSD(T) on a cluster": 0.2, "HSE06-D3(BJ)": 0.0, "rev-vdW-DF2": -0.06, "RPBE": 0.2, "ωB97M-V": 0.18}, "agreement": "The slab's 4 methods with dispersion disagree on the sign, and span 0.24 eV. RPBE, without dispersion, has the same sign as r²SCAN+rVV10.", "zero_point_term_to_add_eV": {"r²SCAN+rVV10": 0.01}}, {"quantity": "reverse barrier", "definition": "The energy of the saddle less that of the path's end.", "eV": {"r²SCAN+rVV10": 0.91, "CCSD(T) on a cluster": 1.02, "HSE06-D3(BJ)": 0.93, "rev-vdW-DF2": 0.93, "RPBE": 1.12, "ωB97M-V": 0.98}, "agreement": "The slab's 4 methods with dispersion span 0.07 eV, or 8% of r²SCAN+rVV10's value.", "zero_point_term_to_add_eV": {"r²SCAN+rVV10": -0.17}}, {"quantity": "largest rise", "definition": "Each method's own largest rise from one state to a later one, between the reactants and the products, among the states that it calculated. In r²SCAN+rVV10 it's from the path's start to the saddle.", "eV": {"r²SCAN+rVV10": 0.14, "CCSD(T) on a cluster": 0.3, "HSE06-D3(BJ)": 0.13, "rev-vdW-DF2": 0.1, "RPBE": 0.2, "ωB97M-V": 0.28}, "agreement": "The slab's 4 methods with dispersion span 0.18 eV, or 129% of r²SCAN+rVV10's value.", "zero_point_term_to_add_eV": {"r²SCAN+rVV10": -0.01}}, {"quantity": "adsorption energy", "definition": "The energy of the path's start less that of the reactants apart. It's negative where the gas binds, before it reacts. Only places near the reacting sites were searched.", "eV": {"r²SCAN+rVV10": -0.08, "CCSD(T) on a cluster": -0.1, "HSE06-D3(BJ)": -0.12, "rev-vdW-DF2": -0.1, "RPBE": 0.02, "ωB97M-V": -0.1}, "agreement": "The slab's 4 methods with dispersion agree on the sign, and span 0.04 eV.", "zero_point_term_to_add_eV": {"r²SCAN+rVV10": 0.02}}, {"quantity": "reaction energy", "definition": "The energy of the products apart less that of the reactants apart. It's negative where the step releases energy. The surface after was relaxed from this path's end, and may not be in its lowest form.", "eV": {"r²SCAN+rVV10": -0.76, "CCSD(T) on a cluster": -0.72, "HSE06-D3(BJ)": -0.8, "rev-vdW-DF2": -0.89, "RPBE": -0.95, "ωB97M-V": -0.7}, "agreement": "The slab's 4 methods with dispersion agree on the sign, and span 0.19 eV, or 25% of r²SCAN+rVV10's value. RPBE, without dispersion, has the same sign as r²SCAN+rVV10.", "zero_point_term_to_add_eV": {"r²SCAN+rVV10": 0.16}}, {"quantity": "reaction energy before anything leaves", "definition": "The energy of the path's end less that of the reactants apart.", "eV": {"r²SCAN+rVV10": -0.85, "CCSD(T) on a cluster": -0.82, "HSE06-D3(BJ)": -0.93, "rev-vdW-DF2": -1.0, "RPBE": -0.91, "ωB97M-V": -0.8}, "agreement": "The slab's 4 methods with dispersion agree on the sign, and span 0.20 eV, or 24% of r²SCAN+rVV10's value. RPBE, without dispersion, has the same sign as r²SCAN+rVV10.", "zero_point_term_to_add_eV": {"r²SCAN+rVV10": 0.18}}, {"quantity": "desorption energy of what leaves", "definition": "The energy of the products apart less that of the path's end. It includes the surface's relaxation afterwards, and no barrier to it was searched for.", "eV": {"r²SCAN+rVV10": 0.09, "CCSD(T) on a cluster": 0.11, "HSE06-D3(BJ)": 0.13, "rev-vdW-DF2": 0.1, "RPBE": -0.03, "ωB97M-V": 0.1}, "agreement": "The slab's 4 methods with dispersion agree on the sign, and span 0.04 eV.", "zero_point_term_to_add_eV": {"r²SCAN+rVV10": -0.01}}], "rate_constants": {"about": "log₁₀ of rates in s⁻¹ over one saddle at one site, by harmonic transition-state theory. Each takes its method's energies, and r²SCAN+rVV10's quantum vibrations of the atoms that the zero-point terms cover, with those under 50 cm⁻¹ raised to that. The spread is that of the methods with dispersion. It isn't the whole error, since tunnelling, other paths, anharmonic motion and the other atoms' entropy are left out. None is given where a barrier is too low for the theory, or from a molecule that the method binds by under 3kT. They haven't been checked against measurements, and aren't rates of growth or etching.", "tables": [{"of": "From the gas over the saddle. It's for a free site and an ideal gas at 1 Torr, and holds while adsorbed molecules mostly desorb again. None is given where they would mostly fill the site.", "rates": [{"celsius": 1100, "log10_per_second": {"r²SCAN+rVV10": 4.1, "CCSD(T) on a cluster": 3.6, "HSE06-D3(BJ)": 4.3, "rev-vdW-DF2": 4.5, "RPBE": 3.5, "ωB97M-V": 3.6}, "spread_in_decades": 0.9}, {"celsius": 1350, "log10_per_second": {"r²SCAN+rVV10": 4.2, "CCSD(T) on a cluster": 3.8, "HSE06-D3(BJ)": 4.4, "rev-vdW-DF2": 4.6, "RPBE": 3.8, "ωB97M-V": 3.9}, "spread_in_decades": 0.8}, {"celsius": 1600, "log10_per_second": {"r²SCAN+rVV10": 4.4, "CCSD(T) on a cluster": 4.0, "HSE06-D3(BJ)": 4.5, "rev-vdW-DF2": 4.7, "RPBE": 4.0, "ωB97M-V": 4.1}, "spread_in_decades": 0.7}]}]}, "notes": ["Where two minima follow each other on the path, the saddle between them wasn't located. They can differ in conformation or in bonding.", "In the potential, 10 of the 10 paths that were found reached the product with no saddle."], "states": {"about": "All of these are r²SCAN+rVV10's, unless a key names another method. An atom's number is its place in the cell, and a bonded neighbour is any atom within about 1.3 times the sum of the covalent radii, which at a saddle can be a mere contact. Energies count from the surface before the step, with any arriving gas far away. An imaginary wavenumber is from DFT's curvature along a direction that the optimiser's model gave, so its size is a lower limit. Stiff vibrations are the harmonic ones above 1300 cm⁻¹, of the atoms around the reacting bonds alone. Atoms' moments are Hirshfeld's. A slab's gap and edges are those of the whole thin slab at its k-points, surface states and underside included, so they aren't the material's own. Those points omit Γ, so they can overstate even the slab's gap, and serve only to compare states. Where a molecule has no bound empty level, its LUMO is a state of its box. The dipole is the whole cell's, and is positive where its positive end is on top.", "in_order": [{"state": "the surface before the step", "is": "a minimum", "lengths_Å": {"Si5–H119": 1.49}, "stiff_vibrations_per_cm": [2172], "bonded_neighbours_Å": {"Si5": "H119 1.49, C18 1.88, C19 1.88, C15 1.88", "H119": "Si5 1.49"}, "bader_charges_e": {"Si5": 2.86, "H119": -0.69}, "gap_eV": {"r²SCAN+rVV10": 3.15, "HSE06-D3(BJ)": 3.76}, "band_edges_from_the_vacuum_eV": {"r²SCAN+rVV10": {"highest_filled": -6.18, "lowest_empty": -3.02}, "HSE06-D3(BJ)": {"highest_filled": -6.55, "lowest_empty": -2.79}}, "dipole_e_Å": -0.99}, {"state": "the arriving gas", "is": "a molecule of CH₃", "stiff_vibrations_per_cm": [1402, 1403, 3114, 3293, 3294], "bonded_neighbours_Å": {"C121": "H124 1.08, H123 1.08, H122 1.08"}, "bader_charges_e": {"C121": -0.1}, "moments_muB": {"molecule": 1.0, "C121": 0.82}, "homo_lumo_gap_eV": {"r²SCAN+rVV10": 3.84, "HSE06-D3(BJ)": 4.4}}, {"state": "the path's start", "is": "a minimum", "energy_eV": -0.08, "lengths_Å": {"C121–H119": 2.86, "Si5–H119": 1.49}, "stiff_vibrations_per_cm": [1399, 1401, 2168, 3112, 3291, 3294], "bonded_neighbours_Å": {"Si5": "H119 1.49, C15 1.88, C19 1.88, C18 1.88", "H119": "Si5 1.49", "C121": "H123 1.08, H122 1.08, H124 1.08"}, "bader_charges_e": {"Si5": 2.86, "H119": -0.69, "C121": -0.1, "sum over the atoms from the gas": 0.0}, "moments_muB": {"cell": 1.0, "C121": 0.8}, "gap_eV": {"r²SCAN+rVV10": 2.84, "HSE06-D3(BJ)": 3.59}, "dipole_e_Å": -0.98}, {"state": "intermediate 1", "is": "a minimum", "energy_eV": -0.08, "lengths_Å": {"C121–H119": 2.62, "Si5–H119": 1.49}}, {"state": "the saddle", "is": "a saddle", "energy_eV": 0.06, "lengths_Å": {"C121–H119": 1.66, "Si5–H119": 1.6}, "angles_deg": {"Si5–H119–C121": 179}, "imaginary_wavenumber_per_cm": 648, "stiff_vibrations_per_cm": [1404, 1407, 3087, 3251, 3252], "bonded_neighbours_Å": {"Si5": "H119 1.60, C15 1.88, C18 1.88, C19 1.88", "H119": "Si5 1.60", "C121": "H122 1.08, H124 1.08, H123 1.08"}, "bader_charges_e": {"Si5": 2.7, "H119": -0.51, "C121": -0.11}, "moments_muB": {"cell": 1.0, "C121": 0.57, "Si5": 0.16}, "gap_eV": {"r²SCAN+rVV10": 1.84, "HSE06-D3(BJ)": 2.41}, "dipole_e_Å": -0.94}, {"state": "the path's end", "is": "a minimum", "energy_eV": -0.85, "lengths_Å": {"C121–H119": 1.09, "Si5–H119": 2.97}, "bonded_neighbours_Å": {"Si5": "C15 1.88, C19 1.88, C18 1.88", "H119": "C121 1.09", "C121": "H122 1.09, H123 1.09, H124 1.09, H119 1.09"}, "bader_charges_e": {"Si5": 2.18, "H119": -0.01, "C121": 0.0}, "moments_muB": {"cell": 1.0, "Si5": 0.55}, "gap_eV": {"r²SCAN+rVV10": 1.71, "HSE06-D3(BJ)": 2.14}, "dipole_e_Å": -0.99}, {"state": "the surface after the step", "is": "a minimum", "bonded_neighbours_Å": {"Si5": "C15 1.88, C19 1.88, C18 1.88"}, "bader_charges_e": {"Si5": 2.16}, "moments_muB": {"cell": 1.0, "Si5": 0.59}, "gap_eV": {"r²SCAN+rVV10": 1.75, "HSE06-D3(BJ)": 2.18}, "band_edges_from_the_vacuum_eV": {"r²SCAN+rVV10": {"highest_filled": -5.32, "lowest_empty": -3.57}, "HSE06-D3(BJ)": {"highest_filled": -5.56, "lowest_empty": -3.38}}, "dipole_e_Å": -1.0}, {"state": "the leaving gas", "is": "a molecule of CH₄", "lengths_Å": {"C121–H119": 1.09}, "bonded_neighbours_Å": {"H119": "C121 1.09", "C121": "H123 1.09, H122 1.09, H119 1.09, H124 1.09"}, "bader_charges_e": {"H119": -0.01, "C121": 0.02}, "homo_lumo_gap_eV": {"r²SCAN+rVV10": 9.74, "HSE06-D3(BJ)": 10.18}}]}, "structures": {"about": "Positions in Å of the reacting groups and the atoms that hold them, with the vacuum along +z. The slab is periodic in its plane, so two bonded atoms may be printed a cell apart. The minima and saddles are r²SCAN+rVV10's.", "the path's start": "Si5 1.77 3.07 15.25; C15 0.89 1.54 14.62; C18 3.55 3.07 14.63; C19 0.89 4.61 14.62; H119 1.77 3.07 16.74; C121 2.51 3.72 19.43; H122 3.48 3.45 19.05; H123 2.00 3.06 20.11; H124 2.05 4.64 19.11", "the saddle": "Si5 1.78 3.07 15.25; C15 0.89 1.53 14.62; C18 3.55 3.07 14.62; C19 0.89 4.62 14.62; H119 1.78 3.08 16.84; C121 1.79 3.09 18.50; H122 2.84 2.88 18.67; H123 1.09 2.29 18.69; H124 1.45 4.10 18.67", "the path's end": "Si5 1.78 3.07 15.21; C15 0.88 1.53 14.62; C18 3.56 3.07 14.62; C19 0.88 4.62 14.62; H119 1.81 3.16 18.18; C121 1.83 3.17 19.27; H122 2.84 2.96 19.62; H123 1.15 2.40 19.64; H124 1.50 4.14 19.63"}, "run_times": ["relaxations with the learned potential PET-MAD and D3(BJ) (120 atoms): 16 s on 8 vCPUs (Intel Xeon).", "search for the step's paths with the learned potential PET-MAD and D3(BJ) (124 atoms): 300 s on 16 vCPUs (AMD EPYC).", "r²SCAN+rVV10 relaxation in our DFT code, with the learned potential PET-MAD choosing the steps, 2 runs (119 to 120 atoms): 47 to 159 s each on 16 vCPUs (AMD EPYC).", "r²SCAN+rVV10 single point in our DFT code, with a search for lower electronic states, 6 runs (119 to 124 atoms): 75 to 174 s each on 16 vCPUs (AMD EPYC, Intel Xeon).", "r²SCAN+rVV10 relaxation of a molecule in our DFT code, with the learned potential PET-MAD choosing the steps, 2 runs (4 to 5 atoms): 13 to 38 s each on 8 vCPUs (AMD EPYC).", "r²SCAN+rVV10 single point of a molecule in our DFT code, with a search for lower electronic states, 2 runs (4 to 5 atoms): 19 to 38 s each on 8 vCPUs (AMD EPYC, Intel Xeon).", "r²SCAN+rVV10 search for saddles and their ends in our DFT code, with the learned potential PET-MAD choosing the steps (124 atoms): 1,438 s on 16 vCPUs (AMD EPYC).", "rev-vdW-DF2 single point of a molecule in our DFT code, with a search for lower electronic states, 2 runs (4 to 5 atoms): 12 to 23 s each on 8 vCPUs (AMD EPYC, Intel Xeon).", "RPBE single point of a molecule in our DFT code, with a search for lower electronic states, 2 runs (4 to 5 atoms): 8 to 16 s each on 8 vCPUs (AMD EPYC, Intel Xeon).", "HSE06-D3(BJ) single point of a molecule in our DFT code, with a search for lower electronic states, 2 runs (4 to 5 atoms): 12 to 30 s each on 8 vCPUs (AMD EPYC, Intel Xeon).", "ωB97M-V single point of a molecule in our DFT code, with a search for lower electronic states, 2 runs (4 to 5 atoms): 27 to 71 s each on 8 vCPUs (AMD EPYC, Intel Xeon).", "rev-vdW-DF2 single point in our DFT code, with a search for lower electronic states (120 atoms): 43 s on 16 vCPUs (AMD EPYC).", "RPBE single point in our DFT code, with a search for lower electronic states (120 atoms): 46 s on 16 vCPUs (AMD EPYC).", "HSE06-D3(BJ) single point in our DFT code, with a search for lower electronic states (120 atoms): 17 s on one H200.", "ωB97M-V single point in our DFT code, with a search for lower electronic states (120 atoms): 32 s on one H200.", "rev-vdW-DF2 single points on 4 structures in our DFT code, with a search for lower electronic states (124 atoms): 265 s on 16 vCPUs (AMD EPYC).", "RPBE single points on 4 structures in our DFT code, with a search for lower electronic states (124 atoms): 226 s on 16 vCPUs (AMD EPYC).", "HSE06-D3(BJ) single points on 4 structures in our DFT code, with a search for lower electronic states (124 atoms): 53 s on one H200.", "ωB97M-V single points on 4 structures in our DFT code, with a search for lower electronic states (124 atoms): 149 s on one H200.", "r²SCAN+rVV10 force constants by finite differences in our DFT code, 5 runs (119 to 124 atoms): 217 to 923 s each on 16 vCPUs (AMD EPYC).", "r²SCAN+rVV10 force constants by finite differences in our DFT code, 2 runs (4 to 5 atoms): 78 to 139 s each on 8 vCPUs (AMD EPYC, Intel Xeon).", "single points of a molecule or a capped cluster in HSE06-D3(BJ), ωB97M-V, r²SCAN+rVV10, in a triple-zeta basis, in our DFT code, 7 runs (4 to 18 atoms): 3 to 12 s each on 8 vCPUs (AMD EPYC).", "CCSD(T) of a molecule or a capped cluster in a triple-zeta basis, with MP2 in a quadruple-zeta one, in our DFT code, 7 runs (4 to 18 atoms): 3 to 167 s each on 8 vCPUs (AMD EPYC, Intel Xeon)."]}